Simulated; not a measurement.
{"formula": "BaEuCu2S2F2", "space_group": "P4mm", "property": "Bader charges", "method": {"name": "r²SCAN, with Bader's analysis of the density", "program": "our DFT code", "known_error": "In our tests on over 100 crystals, our DFT code's and VASP's mean charges of an element differed by 0.01 e in the median, and by about 0.3 e at most, in perchlorates, where our DFT code's match a calculation with all the electrons."}, "notes": ["A Bader charge is not an oxidation state: in a salt it's usually smaller, and in an alloy it also counts how the atoms share the space.", "Our own script averages the atoms' charges, and gives any maximum of the density on a bond between two like atoms of a non-metal or metalloid to those atoms.", "The remaining notes are on the crystal's structure and ground state.", "r²SCAN can make the volume of a compound of divalent Eu 5% too small.", "r²SCAN puts europium's filled 4f states too high, so the real gap may be much wider than r²SCAN's.", "r²SCAN can choose the wrong magnetic order, or give one to a crystal that really has none."], "caution": "The crystal's structure or ground state is in some doubt; see the notes after the results.", "structure": {"cell": {"a": 3.995, "c": 8.841}, "sites": [["Ba", "1a", 0, 0, 0], ["Eu", "1b", 0.5, 0.5, 0.3542], ["Cu", "2c", 0.5, 0, 0.663], ["S", "1a", 0, 0, 0.5125], ["S", "1b", 0.5, 0.5, 0.8183], ["F", "2c", 0.5, 0, 0.1904]], "relaxed_in": "r²SCAN", "starting_structure": "a calculated one from the Open Quantum Materials Database"}, "values": {"mean_charges_e": {"Ba": 1.56, "Eu": 1.6, "Cu": 0.42, "S": -1.16, "F": -0.84}, "mean_basin_volumes_Å3": {"Ba": 23.2, "Eu": 18.2, "Cu": 12.7, "S": 23.7, "F": 13.5}}, "ground_state": {"method": "r²SCAN", "program": "our DFT code", "energy_above_hull_meV_per_atom": 47, "magnetic_order": "ferromagnetic", "kind_of_order_is_decided_in_this_method": false}, "notes_on_the_results": {"notes": ["The remaining notes are on the crystal's structure and ground state.", "The magnetic order is undecided, since the lowest states are too close to rank with confidence."]}, "run_times": {"this_property": ["Our DFT code, r²SCAN single point with Bader charges (8 atoms, 392 k-points, spin-polarised): 2.5 min on 4 vCPUs (Intel Xeon)."]}}